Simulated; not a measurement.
{"formula": "NiH2P2O6·6H2O", "space_group": "P2_1/c", "property": "refractive index and optical absorption", "method": {"name": "r²SCAN+U+rVV10 by independent particles, moved to HSE06's gap, without excitons, local fields, phonons or spin–orbit coupling", "program": "dft", "known_error": "We have no test on magnets, and in our tests on 54 other crystals with direct gaps over 1.2 eV, it missed the refractive index measured below the gap by 3% on average."}, "notes": ["In a magnet one shift for all transitions is crude, and those within an ion's own shell, which colour many such crystals, are missing.", "The onsets share the error of HSE06's gap. In our tests on 44 magnetic insulators of 3d metals, HSE06 missed the measured gap, mostly an edge of absorption, by 0.7 eV on average, and was usually too wide.", "Coordinates of k are in the reciprocal axes of the conventional cell.", "The remaining notes are on the crystal's structure and ground state.", "In our tests on oxides of divalent Mn or Ni, the gap in r²SCAN with a U was mostly too narrow, by up to 1.8 eV.", "r²SCAN+U+rVV10 can choose the wrong magnetic order, or give one to a crystal that really has none."], "caution": "The crystal's structure or ground state is in some doubt; see the notes after the results.", "structure": {"cell": {"a": 9.088, "b": 5.817, "c": 12.331, "beta": 129.45}, "sites": [["Ni", "2a", 0, 0, 0], ["H", "4e", 0.102, 0.1619, 0.8589], ["H", "4e", 0.1226, 0.6938, 0.7344], ["H", "4e", 0.1741, 0.2231, 0.7059], ["H", "4e", 0.2034, 0.1314, 0.6022], ["H", "4e", 0.3022, 0.7352, 0.0886], ["H", "4e", 0.3513, 0.5443, 0.3922], ["H", "4e", 0.3846, 0.5645, 0.6943], ["P", "4e", 0.4564, 0.145, 0.5301], ["O", "4e", 0.0148, 0.597, 0.6645], ["O", "4e", 0.1072, 0.194, 0.6067], ["O", "4e", 0.2804, 0.6029, 0.5963], ["O", "4e", 0.3137, 0.2127, 0.8996], ["O", "4e", 0.3553, 0.7085, 0.3664], ["O", "4e", 0.3966, 0.0491, 0.6105]], "relaxed_in": "r²SCAN+U+rVV10 (U = 2.4 eV on Ni)", "starting_structure": "a measured one from the Crystallography Open Database"}, "values": {"refractive_index_at_long_wavelengths": 1.55, "electronic_permittivity": 2.4, "refractive_index_at_589_nm": 1.56, "birefringence_at_long_wavelengths": 0.009, "birefringence_at_589_nm": 0.008, "abbe_number": 69, "onset_of_direct_absorption_at_1_per_μm_eV": 7.37, "onset_above_band_gap_eV": 0.93, "onset_of_direct_absorption_at_10_per_μm_eV": 7.64, "direct_absorption_at_589_nm_per_μm": 0, "efficiency_of_an_ideal_solar_cell_0.5_μm_thick_by_direct_absorption_percent": 0.0}, "ground_state": {"method": "r²SCAN+U+rVV10", "program": "dft", "energy_above_hull_meV_per_atom": 29, "magnetic_order": "ferromagnetic", "kind_of_order_is_decided_in_this_method": false}, "notes_on_the_results": {"notes": ["Every transition is moved up by 1.21 eV, which makes the least direct gap 6.52 eV, as in HSE06. The band gap in HSE06 is 6.44 eV, and without a phonon or the flip of a spin nothing is absorbed between the two.", "The transition across r²SCAN+U+rVV10's least direct gap, at the zone-boundary point k = (0.5, 0.5, −0.5), is forbidden or nearly so: its Kane energy 2|p|²/m is under 0.01 eV. The first transition at that point whose mean Kane energy is 1 eV or more lies 1.63 eV higher.", "Direct absorption that is under 1 per μm, but can still matter in a thick piece, begins at the least direct gap of 6.52 eV.", "Some polarisation reaches 1 per μm at 7.35 eV, and at 7.46 eV all of them do, a spread of 0.11 eV. The first polarisation lies at 55° from a and the last along b, 90° apart.", "Up to 14 eV, the mean ε₂, smoothed by 0.1 eV, has peaks of 1.8 at 9.5 eV, 1.8 at 10.4 eV and 2.1 at 12.3 eV.", "The remaining notes are on the crystal's structure and ground state.", "Its volume ends 5% smaller than in the measured structure from which it began. The calculation leaves out thermal and zero-point expansion.", "The magnetic order is undecided, since the lowest states are too close to rank with confidence."]}, "run_times": {"this_property": ["HSE06 single point with band energies (58 atoms, 12 k-points, bands at 7 k-points, spin-polarised): 1.9 min on 16 vCPUs (Intel Xeon).", "r²SCAN+U+rVV10 single point with independent-particle optics (58 atoms, 80 k-points, 256 bands, k·p interpolation between the k-points, spin-polarised): 4.7 min on 16 vCPUs (Intel Xeon).", "r²SCAN+U+rVV10 single point with independent-particle optics (58 atoms, 80 k-points, 1 k-point for the optics, 100 empty bands, spin-polarised): 81 s on 16 vCPUs (AMD EPYC).", "Together these used 2.1 vCPU-hours."]}}